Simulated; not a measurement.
{"formula": "FeAu3", "space_group": "P4/mmm", "property": "electric field gradients and quadrupole couplings", "method": {"name": "r²SCAN", "program": "dft", "known_error": "These runs use the DFT code's usual PAW data, as the ground state did."}, "notes": ["The gradients are for atoms at rest. Vzz is the tensor's principal value of largest size. A coupling is the size of eQVzz/h, for the isotope's tabulated quadrupole moment Q (Stone, IAEA, INDC(NDS)-0833, 2021). A site's number counts its element's sites in the structure's order.", "Spin–orbit coupling is left out, which can move the gradients at and beside Au. In our tests it moved some heavy elements' by next to nothing, and Bi's in Bi₂Se₃ by over half.", "The gradients are those of the magnetic state, whose order, uneven filling of the orbitals or slight distortion can give a site a gradient or an asymmetry that the structure's symmetry forbids. Where it makes a site's atoms differ, the largest is given. An NQR line leaves out the hyperfine field of that order, which would split it.", "The remaining notes are on the crystal's structure and ground state.", "r²SCAN puts the magnetic metals Cr, Fe and Co too low in energy beside many of their compounds, so one that has been made can seem unstable, most of all where that element is among its competing phases.", "r²SCAN can give a metal moments that are too large, or that the real one lacks, and can choose the wrong order."], "caution": "Some of these results are doubtful; see the notes after them.", "values": {"sites": {"Fe": {"Vzz_1e21_V_per_m2": 6.98, "asymmetry": 0.0}, "Au1": {"Vzz_1e21_V_per_m2": 4.63, "asymmetry": 0.0, "Vzz_axis": "along c", "isotope": "197Au", "quadrupole_coupling_size_MHz": 61.3, "highest_NQR_line_MHz": 30.6}, "Au2": {"Vzz_1e21_V_per_m2": 0.76, "asymmetry": 0.0, "Vzz_axis": "along c", "isotope": "197Au", "quadrupole_coupling_size_MHz": 10.0, "highest_NQR_line_MHz": 5.01}}}, "structure": {"cell": {"a": 2.853, "c": 8.046}, "sites": [["Fe", "1a", 0, 0, 0], ["Au", "1b", 0, 0, 0.5], ["Au", "2h", 0.5, 0.5, 0.2284]], "relaxed_in": "r²SCAN", "starting_structure": "a calculated one from the Alexandria database"}, "ground_state": {"method": "r²SCAN", "program": "dft", "energy_above_hull_meV_per_atom": 38, "magnetic_order": "antiferromagnetic"}, "notes_on_the_results": {"notes": ["At Au2, a coarser mesh of k-points changes the gradient by 10%.", "By Löwdin's projections in the DFT code, Au1's d orbitals hold 9.78 electrons, and dxy + dx²−y² − (dxz + dyz)/2 − dz² is −0.01, with z along the axis of Vzz; Au2's d orbitals hold 9.72 electrons, and dxy + dx²−y² − (dxz + dyz)/2 − dz² is 0.00, with z along the axis of Vzz. These counts move charge from anions to cations, so they compare only between sites with like neighbours, and to about 0.03 electron. A positive imbalance makes Vzz more positive, but uneven p orbitals, which aren't counted, often outweigh it.", "The gradient at Au1 and Au2 is less sure than the known error says. Those of linear gold(I) were 11 to 38% too small, and those of square-planar gold(III) up to 1.9 mm/s off, most of all where the measured one is near zero.", "At Fe, a coarser mesh of k-points may change the gradient by up to a quarter, or by 0.04 × 10²¹ V/m² where it is small.", "The remaining notes are on the crystal's structure and ground state.", "The crystal's relaxation moved far from the starting structure.", "The crystal's relaxation began in space group Pmmm with 4 atoms in the primitive cell, and ended within 0.03 Å of the higher symmetry of space group P4/mmm."]}, "run_times": {"this_property": ["r²SCAN single point with electric field gradients (8 atoms, 3,128 k-points, spin-polarised): 75 s on 16 vCPUs (Intel Xeon).", "r²SCAN single point with electric field gradients on a coarser k-mesh as a check (8 atoms, 1,428 k-points, spin-polarised): 75 s on 16 vCPUs (Intel Xeon).", "r²SCAN single point (8 atoms, 1,632 k-points, spin-polarised): 34 s on 16 vCPUs (AMD EPYC).", "Together these used 49 vCPU-minutes."]}}